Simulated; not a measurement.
{"formula": "RbPu4O12", "space_group": "C2/m", "property": "relaxed structure and formation energy", "method": {"name": "r²SCAN", "program": "dft", "known_error": "On compounds of Pa to Cm in our tests, with or without rVV10, it missed over 50 measured formation enthalpies by 0.07 to 0.08 eV per atom and 147 volumes by 2.2% on average."}, "notes": ["A learned potential took the relaxation's first steps, and DFT finished it. No distortion of lower symmetry was looked for, except any that an order of spins or orbitals brings, so the crystal may be unstable against one.", "The values with spin–orbit coupling rest on a further run, with no atom moved and the spins started along c. All the others leave it out. With Pa to Cm we haven't tested the coupling's effect on the formation energy against measurement, and it can differ much between functionals and between programs.", "The hull is built from a list of measured and predicted phases of these elements, in the same method. Most of those were relaxed by a learned potential and then loosely by DFT, which in a few left the potential's cell as it was.", "In our tests the cohesive energies of Th to Cm missed by up to 1 eV per atom.", "The density takes Pu's mass number as 244.", "A label such as Pu1 counts that element's sites, in the structure's order.", "The formation energy is relative to bcc Rb, distorted δ-Pu (not its usual form, antiferromagnetic in r²SCAN, unlike the real metal) and O₂ molecules.", "Our list of phases has no other structure of this formula, so none was compared.", "A partly filled 5f shell has several states in r²SCAN, and a calculation can end in one that is up to 0.1 eV per atom above the lowest, with another gap and another ranking of the magnetic orders. An order of the 5f electrons can distort a crystal far more here than it really does: in our tests it strained a cubic one by 3.5%.", "The moments on plutonium are the spins alone, without the orbital moment, which opposes the spin and is usually as large or larger. The real moments on plutonium, and their order, may be quite different, or they may vanish.", "Plutonium has no stable isotope, so this crystal is radioactive.", "r²SCAN can choose the wrong magnetic order, or give one to a crystal that really has none."], "caution": "Some of these results are doubtful; see the notes after them.", "structure": {"cell": {"a": 8.427, "b": 11.804, "c": 7.32, "beta": 124.54}, "sites": [["Rb", "2a", 0, 0, 0], ["Pu", "2c", 0, 0, 0.5], ["Pu", "2d", 0, 0.5, 0.5], ["Pu", "4e", 0.25, 0.25, 0], ["O", "4g", 0, 0.2477, 0], ["O", "4i", 0.2793, 0, 0.4904], ["O", "8j", 0.1039, 0.1157, 0.7268], ["O", "8j", 0.1447, 0.3662, 0.7906]], "relaxed_in": "r²SCAN", "before_relaxation": {"source": "a calculated one from the Alexandria database", "left_out_as_compressed": true, "compared_with": "the relaxed cell, which is over 3% larger"}}, "values": {"formation_energy_eV_per_atom": -2.635, "energy_above_hull_meV_per_atom": 115, "cohesive_energy_eV_per_atom": 5.45, "band_gap_eV": 0.21, "density_g_per_cm3": 6.94, "volume_Å3_per_atom": 17.64, "magnetic_order": "ferromagnetic", "kind_of_order_is_decided_in_this_method": true, "net_moment_μB_per_formula_unit": 9.0, "formation_energy_with_spin_orbit_eV_per_atom": -2.724, "band_gap_with_spin_orbit_eV": 0.2, "dimensions_of_bonding": 3, "is_polar": false, "nearest_neighbours_Å": {"Pu–O": 1.82, "Rb–O": 2.92}, "neighbours": {"Rb": "12 O at 2.92 to 2.97 Å [RbO₁₂ cuboctahedron]", "Pu1": "6 O (4 at 1.93 and 2 at 2.39 Å) [PuO₆ octahedron, uneven bonds]", "Pu2": "6 O (2 at 1.82 and 4 at 2.36 Å, the nearest two 180° apart) [PuO₆ octahedron, uneven bonds, angles 84 to 96°]", "Pu3": "6 O (2 at 1.86, 2 at 2.11 and 2 at 2.29 Å, the nearest two 180° apart) [PuO₆ octahedron, uneven bonds]", "O1": "2 Pu at 2.11 Å (179° apart) and 1 Rb at 2.92 Å", "O2, O3 and O4": "2 Pu (1 at 1.82 to 1.93 and 1 at 2.29 to 2.39 Å) (175 to 177° apart) and 1 Rb at 2.93 to 2.97 Å"}, "shortest_distances_of_other_pairs_Å": {"Rb–Pu": 3.63}, "lowest_mixture_of_other_formulas": [{"formula": "PuO2", "space_group": "Fm-3m", "share_of_atoms": 0.529, "formation_energy_eV_per_atom": -3.581, "structure_is_from": "the Materials Project"}, {"formula": "RbPuO4", "space_group": "P2_1/c", "share_of_atoms": 0.353, "formation_energy_eV_per_atom": -2.411, "structure_is_by_analogy": true}, {"formula": "O2", "space_group": "C2/m", "share_of_atoms": 0.118, "formation_energy_eV_per_atom": -0.028, "structure_is_from": "the Materials Project"}], "energy_above_that_mixture_meV_per_atom": 115}, "notes_on_the_results": {"notes": ["The crystal's relaxation began in space group Im-3m with 17 atoms in the primitive cell, and didn't keep that symmetry.", "Through its 6 O, each Pu shares corners with 6 Pu (Pu–O–Pu 175 to 179°). That count leaves out Rb.", "The starting structure's symmetry leaves electrons in a partly filled degenerate level, so strains that split it were tried too, and led to this state.", "Spin–orbit coupling, which the search of orders leaves out, splits an f shell's levels by itself, so the real crystal may gain nothing by distorting.", "Whether the band gap is direct is left open, since the calculated cell is nearly 4 copies of a smaller one, whose bands it folds together. r²SCAN puts the filled 5f levels of plutonium too high and the empty ones too low, so the real gap may be much wider than r²SCAN's, as it was by 1.5 to 2 eV in our tests of three dioxides.", "Spin–orbit coupling changes the gap by at most a third, and on average narrows the direct gaps by under a third of the least one, so the bands are taken not to be inverted by it."]}, "run_times": {"relaxation_and_ground_state": ["The learned potential PET-OMat, first guess at the structure, which DFT may not use (17 atoms): 10 s on 4 vCPUs (Intel Xeon).", "r²SCAN single point, 16 runs: from 18 s (17 atoms, 4×4×4 k-mesh, light settings) to 7.2 min (17 atoms, 4×4×4 k-mesh, spin-polarised, light settings) on 4 vCPUs (Intel Xeon), summing to 40 min.", "r²SCAN single point, 35 runs (spin-polarised): from 19 s (34 atoms, 32 k-points, light settings) to 11 min (17 atoms, 720 k-points) on 16 vCPUs, summing to 78 min.", "r²SCAN relaxation, 11 runs (spin-polarised): from 77 s (17 atoms, 6×6×6 k-mesh, 4 steps) to 51 min (17 atoms, 9×9×9 k-mesh, 10 steps) on 16 vCPUs (Intel Xeon), summing to 2.6 h.", "r²SCAN single point with band energies, 3 runs (17 atoms, spin-polarised): from 52 s (36 k-points, bands at 14 k-points) to 4.0 min (6×6×6 k-mesh, bands at 15 k-points) on 16 vCPUs (Intel Xeon), summing to 8.3 min.", "r²SCAN+SOC single point with band energies, 2 runs (17 atoms, 36 k-points): 2.0 min (bands at 14 k-points) and 10 min (with a search for the band edges over many further k-points) on 16 vCPUs.", "Together these used 71 vCPU-hours."]}}